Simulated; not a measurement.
{"formula": "Mg2GeO4", "space_group": "Fd-3m", "property": "point defect", "of": {"defect": "Ge on Mg's site"}, "method": {"name": "DD-RSH-CAM supercell at one k-point, with the atoms held where r²SCAN left them after a search in PBEsol, and corrected for its size", "program": "VASP 6.6.1, with our DFT code for the band gap and the permittivities, and pydefect 0.10.1 for the correction", "known_error": "This sort of defect wasn't checked systematically, but donors' levels deeper than 0.1 eV were 0.4 eV from measured ones on average, and anion vacancies' 0.2 eV."}, "notes": ["Charges from +2 to 0 were calculated, in a supercell of 84 atoms whose images lie 10.1 Å apart. There, at one mean-value k-point, away from Γ, VASP relaxed eight defect structures with PBEsol, and then, with r²SCAN, the best at each charge that the defect held. A relaxation stops, often at its first step in the second functional, once it is predicted to gain under 4 meV more in the first or 8 meV in the second, and that gain is counted. One that runs out of steps may have up to 50 meV left. The size correction (after Kumagai and Oba) uses a static permittivity of 8.0.", "Only the nearest neighbours are listed, so longer bonds may be left out.", "In our tests on nine oxides of Zn, Cd or main-group metals, DD-RSH-CAM's gap was always wider than the measured one, by 0.7 eV on average. So this gap may be too wide, and levels may lie nearer one edge or both than is given.", "The remaining notes are on the crystal's structure and ground state.", "The measured crystal that matches it was made under high pressure, and may be only metastable at normal pressure.", "The gap in r²SCAN is typically 20 to 30% too narrow, by our tests."], "caution": "Some of these results are doubtful; see the notes after them.", "structure": {"origin_choice": 2, "cell": {"a": 8.248}, "sites": [["Mg", "16c", 0, 0, 0], ["Ge", "8b", 0.375, 0.375, 0.375], ["O", "32e", 0.2502, 0.2502, 0.2502]], "relaxed_in": "r²SCAN", "starting_structure": "a measured one from the Crystallography Open Database"}, "values": {"host_band_gap_eV": 7.21, "stable_charges": [2, 0], "further_charges_may_be_stable": true, "transition_levels": [{"charges": "+2/0", "above_valence_band_eV": 5.42, "below_conduction_band_eV": 1.8}]}, "ground_state": {"method": "r²SCAN", "program": "our DFT code", "energy_above_hull_meV_per_atom": 0, "magnetic_order": "none"}, "notes_on_the_results": {"notes": ["VASP then ran DD-RSH-CAM on three of the defect's structures and on the perfect cell, with the atoms held. Those are the states that were stable in r²SCAN or might become so, and the hybrid hasn't tested any other charge. The valence-band top is the perfect cell's highest level, moved by r²SCAN's step from its k-point to the true top, and the gap of 7.2 eV is DD-RSH-CAM's by our DFT code. DD-RSH-CAM's share of exact exchange falls from 100% at short range to 32% at long range, which is the inverse of the crystal's electronic permittivity, and is half way between at 0.3 Å.", "As the Fermi level rises through the gap, the defect's charge goes from +2 to 0. (+2/0) lies 5.42 eV above the valence-band top and 1.80 eV below the conduction-band bottom. It takes more than one electron at once (negative U), and there the charge +1 lies 0.34 eV higher. No negative state was found to be stable in the gap.", "Counting from the valence-band top, the study from r²SCAN's energies, in HSE06's gap of 5.2 eV, has (+2/0) at 3.99 eV. That puts (+2/0) 1.23 eV below HSE06's conduction-band bottom.", "At a charge of +2, it has 6 O at 1.93 Å, where Mg had 6 O at 2.06 Å. At a charge of 0, it has 6 O at 2.18 to 2.21 Å, where Mg had 6 O at 2.06 Å.", "At a charge of +2, DD-RSH-CAM leaves a force of 0.7 eV/Å, net of any in the perfect cell, on an atom, so that state might gain up to some tenths of an eV by relaxing.", "No run was made at a negative charge, since the search stops where PBEsol shows no level of the defect's own for more electrons, so such a state isn't ruled out.", "The remaining notes are on the crystal's structure and ground state.", "Learned potentials relaxed some other structures of this formula and put them higher, and DFT didn't calculate them, so one may still be lower."]}, "run_times": {"this_property": ["Our DFT code, r²SCAN DFPT permittivity and Born charges with their ground state (14 atoms, 4×4×4 k-mesh, 4×4×4 k-mesh for the field's response in a reduced basis): 2.4 min on 4 vCPUs (Intel Xeon).", "Our DFT code, RPA@r²SCAN dielectric matrix at one q-point with its ground state (14 atoms, 4 k-points, 1,259 empty bands, 150 eV screening cutoff): 11 s on 16 vCPUs (AMD EPYC).", "Our DFT code, DD-RSH-CAM single point (14 atoms, 4×4×4 k-mesh): 13 s on 16 vCPUs (AMD EPYC).", "Our DFT code, r²SCAN single point (14 atoms, 4×4×4 k-mesh): 2 s on 4 vCPUs (AMD EPYC).", "Our DFT code, HSE06 single point (14 atoms, 4×4×4 k-mesh): 8 s on 16 vCPUs (AMD EPYC).", "Our DFT code, r²SCAN single point with band energies (14 atoms, 5×5×5 k-mesh, bands at 4 k-points): 2 s on 4 vCPUs (AMD EPYC).", "Our DFT code, r²SCAN DFPT Γ-point phonons, permittivity and Born charges with their ground state (14 atoms, 4×4×4 k-mesh, 4×4×4 k-mesh for the field's response in a reduced basis): 1.7 min on 16 vCPUs (Intel Xeon).", "pydefect, finite-size charge corrections, 8 runs: 1 to 2 s each on 4 vCPUs, summing to 14 s.", "Its runs, timed or not, include those on the perfect crystal, and the semilocal search for the defect's structures."]}}